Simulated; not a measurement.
{"formula": "C10H14Cl4CoN4", "space_group": "C2/c", "property": "vacancy", "of": {"defect": "Cl vacancy", "site": ["Cl", "8f", 0.1031, 0.0504, 0.6323], "charge": 0}, "method": {"name": "r²SCAN+rVV10 supercell, relaxed in a fixed cell", "program": "dft", "known_error": "In 25 pure metals the vacancy's energy was 0.3 eV from the measured one on average and up to 1.1 eV off, and five vacancies other than O's in compounds with a gap were 0.2 to 1.1 eV too low; no alloy or metallic compound was checked, and of magnetic compounds only two oxides, whose O vacancies were 0.3 and 0.9 eV too high."}, "notes": ["It is in a ferromagnetic supercell of 198 atoms that repeats every 13.9 Å.", "In the compound the chemical potential of Cl is at most its element's, and wherever it is lower, the vacancy costs less by as much.", "Only the neutral defect was calculated, though in a crystal with a gap a charged one may cost less.", "An element's sites are numbered in the order in which the structure lists them.", "The remaining notes are on the crystal's structure and ground state.", "Without a U, the gap in r²SCAN+rVV10 of a compound with moments on an open d shell can be several times too narrow.", "r²SCAN+rVV10 can choose the wrong magnetic order, or give one to a crystal that really has none."], "caution": "The crystal's structure or ground state is in some doubt; see the notes after the results.", "structure": {"cell": {"a": 7.995, "b": 14.2, "c": 13.261, "beta": 96.27}, "sites": [["Co", "4e", 0, 0.0417, 0.25], ["C", "8f", 0.0097, 0.2735, 0.4748], ["C", "8f", 0.0127, 0.3301, 0.3913], ["C", "8f", 0.0786, 0.4149, 0.1174], ["C", "8f", 0.085, 0.3009, 0.9465], ["C", "8f", 0.1673, 0.4404, 0.0395], ["N", "8f", 0.0991, 0.2487, 0.8647], ["N", "8f", 0.1679, 0.3844, 0.9568], ["H", "8f", 0.0372, 0.1862, 0.8572], ["H", "8f", 0.0787, 0.2077, 0.482], ["H", "8f", 0.0871, 0.3081, 0.332], ["H", "8f", 0.0808, 0.4606, 0.1827], ["H", "8f", 0.1612, 0.2736, 0.8073], ["H", "8f", 0.2338, 0.408, 0.9], ["H", "8f", 0.2402, 0.5044, 0.0379], ["Cl", "8f", 0.1031, 0.0504, 0.6323], ["Cl", "8f", 0.2227, 0.1331, 0.304]], "relaxed_in": "r²SCAN+rVV10", "starting_structure": "a measured one from the Crystallography Open Database"}, "values": {"formation_energy_with_its_atom_put_in_its_element_eV": 3.51, "the_same_with_no_atom_moved_eV": 3.83, "element_as": "Cl₂ molecules", "change_of_net_moment_muB": -1.0}, "ground_state": {"method": "r²SCAN+rVV10", "program": "dft", "energy_above_hull_meV_per_atom": 164, "magnetic_order": "ferromagnetic", "kind_of_order_is_decided_in_this_method": false}, "notes_on_the_results": {"notes": ["Of the sites that DFT relaxed, the cheapest is Cl1.", "Relaxing moves the nearest atoms: 2 H by between 0.17 Å inwards and 0.18 Å outwards; 1 Co by 0.21 Å outwards. The distances that shorten by 0.4 Å or more, to under 3.6 Å, are 1 Cl–H from 2.83 to 2.25 Å, 1 Cl–N from 3.67 to 3.20 Å, 1 Cl–N from 4.18 to 3.45 Å, 1 Cl–H from 3.64 to 2.98 Å and 1 Cl–H from 3.93 to 3.13 Å.", "The crystal's gap in r²SCAN+rVV10 is 2.18 eV, and the vacancy leaves 1.0 electrons in it, about 0.7 eV above the valence band, and 2.0 electrons in it, about 1.0 eV above the valence band, and 3.0 electrons in it, about 1.8 eV above the valence band. Further filled levels lie up to about 0.2 eV above the valence band. In so small a cell, the vacancy's energy can lie 0.5 eV from a lone one's.", "A learned potential (PET-OMat) gave DFT its first guesses. It also pushed the atoms around this vacancy to look for other minima, and the lowest that it reached in that way led DFT to the same energy as another starting structure. From the undistorted crystal, DFT reached the same energy. Also relaxed: Cl2, 0.05 eV higher (its largest move is Cl's 0.47 Å and its highest filled level lies about 2.0 eV above the valence band).", "The remaining notes are on the crystal's structure and ground state.", "The magnetic order is undecided, since the lowest states are too close to rank with confidence."]}, "run_times": {"this_property": ["Choice of a supercell: 1 s on 16 vCPUs (Intel Xeon).", "The learned potential PET-OMat, relaxations of a supercell with a vacancy (197 atoms, 2 defect positions): 11 min on 16 vCPUs (Intel Xeon).", "r²SCAN+rVV10 relaxation in a fixed cell, 7 runs (4 k-points, spin-polarised): from 88 s (198 atoms, 7 steps) to 4.9 min (197 atoms, 7 steps) on 16 vCPUs, summing to 19 min.", "r²SCAN+rVV10 single point, 7 runs (spin-polarised): from 24 s (66 atoms, 12 k-points) to 2.5 min (197 atoms, 8 k-points) on 16 vCPUs, summing to 9.9 min.", "Together these used 11 vCPU-hours.", "Its runs, timed or not, include those on the perfect crystal, but not any shared ones behind its element's energy."]}}